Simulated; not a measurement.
{"formula": "Y0.75Gd0.25TiO3", "space_group": "Pnma", "property": "random alloy", "of": {"alloy": "Y1-xGdxTiO3", "x": 0.25}, "method": {"name": "r²SCAN+U (U = 1.4 eV on Ti) on a special quasirandom cell of 80 atoms, at 0 K and without the entropy of mixing; the gap is HSE06's without spin–orbit coupling, from that cell's highest filled level to its lowest empty one", "program": "The DFT code, and icet 4.0 for the arrangement", "known_error": "In our tests on seven magnetic oxides of Ti or V, HSE06's gap was 0.9 to 2.2 eV wider than the measured one."}, "notes": ["The gap is that of one small arrangement, whose outermost levels may lie on a few atoms, so it can differ in a larger cell.", "In our tests two codes' mixing energies differed by up to 1.3 meV per atom, which here would be 0.03 eV in the interaction parameter.", "HSE06 can hold up the moments of an open d shell, and open a false gap in a compound that is really a metal, or make a real gap far too wide.", "r²SCAN+U can choose the wrong magnetic order for an end member, or give one to a crystal that really has none.", "The cell holds only 4 Gd atoms, so it is a rough stand-in for a random alloy."], "caution": "Some of these results are doubtful; see the notes after them.", "structure": {"cell": {"a": 5.733, "b": 7.623, "c": 5.345}, "sites": [[{"Y": 0.75, "Gd": 0.25}, "4c", 0.0746, 0.25, 0.4769], ["Ti", "4a", 0, 0, 0], ["O", "4c", 0.4574, 0.25, 0.6227], ["O", "8d", 0.1902, 0.5577, 0.6909]], "relaxed_in": "r²SCAN+U", "starting_structure": "one between the relaxed YTiO3 and GdTiO3, both begun in the structure of YTiO3, which is a measured one from the Crystallography Open Database"}, "values": {"band_gap_eV": 2.14, "mixing_energy_meV_per_atom": 0.5, "interaction_parameter_eV_per_shared_site": 0.012, "formation_energy_eV_per_atom": -3.583, "net_spin_moment_μB_per_atom": 0.15, "mean_sizes_of_spin_moments_in_atomic_spheres_μB": {"Gd": 6.82, "Ti": 0.68}, "density_g_per_cm3": 5.74, "volume_Å3_per_atom": 11.68, "volume_above_vegards_law_percent": 0.0}, "ground_state": {"method": "r²SCAN+U", "program": "dft", "energy_above_hull_meV_per_atom": 0}, "notes_on_the_results": {"notes": ["The cell's spins were started in the ferrimagnetic order that was found for GdTiO3, but any on Y as they lie in YTiO3, with its ions' orbitals filled as in the end members. No other start was tried, so a lower state may exist, and a real alloy's spins may be disordered. The mixing energy is taken from each end member's own lowest state, which for YTiO3 is ferromagnetic.", "Of its spins, 16 of the 16 on Ti ended against the net moment, and none had turned over.", "A U can give moments to a compound with one d electron that really has none, as it does the metal SrVO₃, and VO₂, whose ions really pair. An end member here has similarly small moments, so the alloy's values may share that doubt.", "The structure is the supercell's average, in YTiO3's symmetry, and the atoms lie up to 0.04 Å from its sites. A learned potential took the relaxation's first steps, and DFT finished it.", "The formation energy is relative to hcp Y (ferromagnetic in r²SCAN, unlike the real metal; the moments lower that metal by about 40 meV per Y atom), ferromagnetic hcp Gd, Ti's fitted energy and O₂'s fitted energy."]}, "run_times": {"this_property": ["r²SCAN+U single point, 13 runs (spin-polarised): from 8 s (20 atoms, 36 k-points) to 36 s (20 atoms, 180 k-points) on 16 vCPUs, summing to 4.3 min.", "r²SCAN+U single point, 18 runs: from 7 s (20 atoms, 24 k-points, spin-polarised, light settings) to 7.1 min (40 atoms, 100 k-points, spin-polarised) on 4 vCPUs, summing to 15 min.", "r²SCAN+U search for the lowest filling of the orbitals, 4 runs (20 atoms, 18 k-points, spin-polarised, light settings): 13 s to 2.2 min each on 4 vCPUs, summing to 4.0 min.", "r²SCAN+U relaxation (20 atoms, 90 k-points, spin-polarised, 8 steps): 5 s on one H100 GPU.", "r²SCAN+U single point with band energies, 2 runs (20 atoms, 200 k-points, spin-polarised): 33 s (bands at 15 k-points) and 73 s (bands at 72 k-points) on 4 vCPUs.", "r²SCAN+U single point with band energies (20 atoms, 200 k-points, bands at 10 k-points, spin-polarised): 16 s on 16 vCPUs (Intel Xeon).", "The learned potential PET-OMat, first guess at the structure, which DFT may not use (20 atoms): 11 s on 4 vCPUs (AMD EPYC).", "r²SCAN+U single point, 26 runs (20 atoms, spin-polarised): from 13 s to 34 s (both of those: 36 k-points, light settings) on 4 vCPUs, summing to 9.7 min.", "r²SCAN+U single point, 20 runs (spin-polarised): from 9 s (20 atoms, 36 k-points, light settings) to 3.6 min (80 atoms, 48 k-points) on 16 vCPUs (AMD EPYC), summing to 8.0 min.", "r²SCAN+U relaxation, 3 runs (spin-polarised): from 14 s (20 atoms, 36 k-points, 6 steps) to 5.9 min (80 atoms, 3×3×3 k-mesh, 6 steps) on 16 vCPUs (AMD EPYC), summing to 6.7 min.", "r²SCAN+U single point with band energies, 5 runs (spin-polarised): from 14 s (20 atoms, 180 k-points, bands at 10 k-points) to 6.3 min (80 atoms, 48 k-points, bands at 44 k-points) on 16 vCPUs (AMD EPYC), summing to 13 min.", "The learned potential PET-OMat, relaxations of the shaken end members, with the choice of their supercell (80 atoms): 48 s on 4 vCPUs (AMD EPYC).", "icet and the learned potential PET-OMat, search for a special quasirandom structure, and its relaxation to start DFT from (80 atoms): 43 s on 4 vCPUs (AMD EPYC).", "HSE06 single point with band energies (80 atoms, 8 k-points, bands at 3 k-points, spin-polarised): 4.9 min on 32 vCPUs (AMD EPYC).", "Together these used 13 vCPU-hours and 5 s of an H100.", "Its runs, timed or not, include those on its pure end members."]}}